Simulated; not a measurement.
{"subject": "Diffusion of one Nb adatom on monolayer 1T-HfS₂", "series": ["Adatoms on monolayer 1T-HfS₂, in which the adatom changes", "Nb adatoms on free-standing monolayers, in which the monolayer changes"], "substrate": "The cell has Hf₁₆S₃₂ and one adatom, in 14.53 × 14.53 Å at 60°, and is 18.4 Å high. The sheet is free-standing, with no atom held, and its unstrained r²SCAN+rVV10 lattice constant is 3.634 Å. The clean slab was relaxed in each semilocal method, also from one random shake, which found nothing lower by over 0.02 eV.", "method": {"r²SCAN+rVV10": "Plane-wave PAW in the DFT code, with a cutoff of 450 eV (the middle of a smooth one), 2 × 2 k-points centred on Γ, Gaussian smearing of 0.01 eV extrapolated to zero, and a dipole correction. Spin is collinear, with a free moment. Each site and saddle is converged to 0.03 eV/Å on DFT's own forces, and each saddle's DFT curvature along its path is negative or nearly zero, unless a doubt says otherwise. Forces had an SCF tolerance of 1e-6 eV an atom, which is looser than the default. Each energy had the default, and the program's search for lower electronic states.", "rev-vdW-DF2": "Converged in the same way at its own lattice constant (-0.1%), with a cutoff of 420 eV. Its points began at r²SCAN+rVV10's, and it had no search of its own for other sites or paths.", "PBEsol": "Converged in the same way at its own lattice constant (-1.0%), with a cutoff of 420 eV. Its points began at r²SCAN+rVV10's, and it had no search of its own for other sites or paths.", "HSE06+D3(BJ)": "Single points on r²SCAN+rVV10's structures, at 420 eV, with the search for lower electronic states. D3 has its published weights, under which its coefficients can jump along a path, so the barriers are HSE06's without it. Only each route's highest saddle was repeated.", "search": "The learned potential PET-MAD-S v1.6.0 and then PET-OMat-S v1.0.0, corrected to this case's 17 r²SCAN+rVV10 points, proposed the structures. From 8 unlike places it found 2 sites and traced 2 paths between sites. Exchange with the surface's atoms isn't covered. Every energy here is DFT's, but which sites a saddle joins, and the stability of each point in other directions, rest on that corrected potential.", "left_out": "The energies have no zero-point or thermal part, and no spin–orbit coupling. The cell is neutral, and the surface has no defects but those named."}, "known_errors": ["Against 87 measured barriers on flat faces, mostly of metals, r²SCAN+rVV10's median error is 26% (0.08 eV), more often too high than too low, which misses our mark of 20%. Between cases that share an adatom or a substrate and differ by over 0.1 eV, it has the right order in 169 of 186 pairs, with a mean error of 47% of the mean difference. The measurements have errors too, and those of different laboratories sometimes differ severalfold. Only 9 of them aren't on metals (Ge(001), Si(001), TiO2(110), graphene), and there the median error is 31% (0.09 eV), or 26% in PBEsol.", "Against 26 measured adsorption energies of metal atoms, nearly all on metals, r²SCAN+rVV10's median error is 26% (0.53 eV; always guessing the measured median gives 15%), and it binds too strongly in 21. That misses our mark of 10%.", "A harder search from other starts, begun on another potential, was made for 10 random cases of this sort. It changed 1 of 8 barriers by over 0.03 eV (+0.03 eV), and 1 more had a value in only one of the searches. Rearranged structures are only met by chance, and it met one over 0.1 eV below the usual search's lowest in none of those cases. In one its lowest site was 0.4 eV (15%) higher.", "In 5 random cases on sheets, a wider cell changed barriers by a mean of 0.01 eV (2% of their mean size) and at most 0.02 eV, and adsorption energies by a mean of 0.03 eV (1% of their mean size) and at most 0.08 eV. In 1 case the larger cell gave no barrier."], "meanings": "An adsorption energy is from the clean slab and the free atom, and is negative where the atom binds. A barrier for hopping is the highest saddle on the lowest route that was found from the adatom's lowest site to a copy of it, less that site's energy. A structure counts as rearranged, and not as a site, if an atom of the slab has left its place, or if the adatom lies over 2 Å below where it would touch the slab from above (by covalent radii).", "doubts": ["Some of these results are doubtful; see the notes after them."], "energies_eV": {"barrier for hopping, in the easiest direction": {"r²SCAN+rVV10": 1.299, "rev-vdW-DF2": 1.298, "PBEsol": 1.407, "HSE06": 1.382}, "adsorption energy": {"r²SCAN+rVV10": -4.457, "rev-vdW-DF2": -5.222, "PBEsol": -5.803, "HSE06+D3(BJ)": -4.679}}, "agreement_between_methods": ["The barrier for hopping spans 0.109 eV among these 4 methods, or 8% of their mean size.", "The adsorption energy spans 1.346 eV among these 4 methods, or 27% of their mean size.", "They agree on the sign of each energy that more than one of them gives."], "rates_per_second": {"about": "At 25, 100, 250 and 400 °C, for crossing one copy of that saddle from the site that its barrier counts from, by transition-state theory with no tunnelling or recrossing. Every method takes r²SCAN+rVV10's prefactors, which treat the adatom alone, on a held slab, as a quantum harmonic oscillator. The prefactors haven't been checked against measurements, and an error of 0.1 eV in a barrier changes a rate 49-fold at 25 °C and 5.6-fold at 400 °C.", "hopping, in the easiest direction": {"prefactor": "6.2e12, 6.1e12, 6.0e12, 6.0e12 (from vibrations of 5.7, 6.0 and 6.5 THz at the site, and 5.4 and 6.8 THz across the saddle)", "r²SCAN+rVV10": "6.8e-10, 1.7e-5, 1.9e0, 1.1e3", "rev-vdW-DF2": "7.1e-10, 1.8e-5, 1.9e0, 1.2e3", "PBEsol": "1.0e-11, 6.1e-7, 1.7e-1, 1.8e2", "HSE06": "2.7e-11, 1.3e-6, 2.9e-1, 2.7e2", "fastest_over_slowest": "70, 30, 11, 6.5"}}, "routes_in_r²SCAN+rVV10": {"barrier for hopping, in the easiest direction": "Routes of this height span the whole plane. On the corrected potential one of them has 2 moves, of 2.1 and 2.1 Å, and advances by (-3.6, 0.0) Å."}, "sites_and_saddles_in_r²SCAN+rVV10": {"lowest site": {"place": "the site above a chalcogen of the lower plane", "nearest_neighbours_A": "3 S at 2.37, 1 Hf at 2.98, 1 Hf at 2.99, 1 Hf at 3.18", "height_over_the_clean_slab's_outermost_atom_A": 0.88, "most_displaced_atom_of_the_slab": "S, by 0.20 Å", "adatom's_Bader_charge_e": 1.04, "adatom's_Hirshfeld_moment_muB": 0.58, "cell's_moment_muB": 1.0, "highest_filled_and_lowest_empty_level_at_the_sampled_k_points_from_the_vacuum_eV": {"r²SCAN+rVV10": [-5.15, -4.93], "HSE06+D3(BJ)": [-5.35, -4.69]}, "atoms_around_the_adatom_A": "Nb 0.00 0.00 0.00; S -1.88 -1.20 -0.78; S 1.89 -1.19 -0.78; S 0.01 2.23 -0.79; Hf -1.73 0.95 -2.24; Hf 1.73 0.95 -2.25; Hf 0.00 -2.12 -2.38; S 0.00 -0.03 -3.82"}, "saddle of the hop": {"energy_over_the_lowest_site_eV": 1.299, "place": "0.9 Å from the site above Hf", "nearest_neighbours_A": "2 S at 2.35, 1 Hf at 2.75", "height_over_the_clean_slab's_outermost_atom_A": 0.96, "most_displaced_atom_of_the_slab": "S, by 0.31 Å", "adatom's_Bader_charge_e": 1.09, "adatom's_Hirshfeld_moment_muB": 1.48, "cell's_moment_muB": 1.0, "adatom's_rough_share_of_the_motion_along_the_path": 0.88, "atoms_around_the_adatom_A": "Nb 0.00 0.00 0.00; S 0.98 -1.84 -1.07; S -1.11 1.77 -1.07; Hf 0.77 0.44 -2.61; S 2.38 1.37 -0.82; S -2.64 -1.52 -0.82; Hf -2.83 0.47 -2.45; Hf -1.00 -2.69 -2.45; S -1.07 -0.62 -3.93"}, "other site 1": {"energy_over_the_lowest_site_eV": 0.662, "place": "the site above Hf", "nearest_neighbours_A": "3 S at 2.41, 1 Hf at 2.70", "height_over_the_clean_slab's_outermost_atom_A": 1.09, "most_displaced_atom_of_the_slab": "Hf, by 0.18 Å", "adatom's_Bader_charge_e": 1.14, "adatom's_Hirshfeld_moment_muB": 1.37, "cell's_moment_muB": 1.0, "atoms_around_the_adatom_A": "Nb 0.00 0.00 0.00; S 1.86 1.08 -1.08; S -1.86 1.07 -1.08; S 0.00 -2.15 -1.08; Hf 0.00 0.00 -2.70; S 3.61 -2.08 -1.08; S 0.00 4.16 -1.08; S -3.61 -2.08 -1.08"}}, "clean_surface": {"band_edges_on_a_Γ_centred_3x3_mesh_from_the_vacuum_eV": {"r²SCAN+rVV10": [-6.71, -5.08], "HSE06+D3(BJ)": [-7.02, -4.89]}, "the_same_at_the_k_points_of_the_adatom's_runs,_which_can_miss_the_edges": {"r²SCAN+rVV10": [-6.71, -5.08], "HSE06+D3(BJ)": [-7.02, -4.89]}}, "free_atom": {"moment_muB": {"r²SCAN+rVV10": 5.0, "rev-vdW-DF2": 5.0, "PBEsol": 5.0, "HSE06+D3(BJ)": 5.0}, "has_fractional_occupations_in": ["rev-vdW-DF2", "PBEsol"]}, "notes_on_the_results": {"doubts": ["In r²SCAN+rVV10 the saddle of the hop and other site 1 have partly filled or nearly touching levels, so the energy and moment there may depend on the cell and the k-mesh, and no polaron was sought.", "In HSE06+D3(BJ) the saddle of the hop has partly filled or nearly touching levels, so the energy and moment there may depend on the cell and the k-mesh, and no polaron was sought."]}, "run_times": ["r²SCAN+rVV10 scan of a sheet's lattice constant in the DFT code (3 atoms): 15 s on 8 vCPUs (AMD EPYC).", "r²SCAN+rVV10 relaxation of a clean slab (48 atoms): 100 s on 16 vCPUs (AMD EPYC).", "search for sites and paths on the learned potential PET-MAD-S v1.6.0 (49 atoms): 123 s on 8 vCPUs (AMD EPYC).", "r²SCAN+rVV10 single points that steer the search in the DFT code, 3 runs (49 atoms): 12 to 17 s each on one H100.", "search for sites and paths on the learned potential PET-OMat-S v1.0.0, corrected to the DFT points so far, 3 runs (49 atoms): 93 to 155 s each on 8 vCPUs (AMD EPYC).", "r²SCAN+rVV10 points that settle a minimum, and its search for lower states, in the DFT code, 2 runs (49 atoms): 38 to 60 s each on one H100.", "r²SCAN+rVV10 points that settle a saddle, and its search for lower states, in the DFT code (49 atoms): 52 s on one H100.", "r²SCAN+rVV10 single point of a clean slab, with the search for lower states, in the DFT code (48 atoms): 96 s on 16 vCPUs (AMD EPYC).", "r²SCAN+rVV10 states of a free atom in the DFT code (1 atoms): 89 s on 8 vCPUs (AMD EPYC).", "r²SCAN+rVV10 single point of a clean slab, for its band edges, in the DFT code (48 atoms): 9 s on one H200.", "r²SCAN+rVV10 single points for the adatom's vibrations in the DFT code, 2 runs (49 atoms): 22 to 25 s each on one H100.", "rev-vdW-DF2 scan of a sheet's lattice constant in the DFT code (3 atoms): 22 s on 8 vCPUs (AMD EPYC).", "rev-vdW-DF2 relaxation of a clean slab, 2 runs (48 atoms): 21 to 74 s each on 16 vCPUs (AMD EPYC).", "rev-vdW-DF2 single point of a clean slab, with the search for lower states, in the DFT code (48 atoms): 48 s on 16 vCPUs (AMD EPYC).", "rev-vdW-DF2 states of a free atom in the DFT code (1 atoms): 267 s on 8 vCPUs (AMD EPYC).", "rev-vdW-DF2 points that settle a minimum, and its search for lower states, in the DFT code (49 atoms): 37 s on one H100.", "rev-vdW-DF2 points that settle a saddle, and its search for lower states, in the DFT code (49 atoms): 39 s on one H100.", "PBEsol scan of a sheet's lattice constant in the DFT code (3 atoms): 12 s on 8 vCPUs (AMD EPYC).", "PBEsol relaxation of a clean slab, 2 runs (48 atoms): 11 to 49 s each on 16 vCPUs (AMD EPYC).", "PBEsol single point of a clean slab, with the search for lower states, in the DFT code (48 atoms): 43 s on 16 vCPUs (AMD EPYC).", "PBEsol states of a free atom in the DFT code (1 atoms): 28 s on 8 vCPUs (AMD EPYC).", "PBEsol points that settle a minimum, and its search for lower states, in the DFT code (49 atoms): 42 s on one H100.", "PBEsol points that settle a saddle, and its search for lower states, in the DFT code (49 atoms): 68 s on one H100.", "HSE06+D3(BJ) single point of a clean slab, with the search for lower states, in the DFT code (48 atoms): 32 s on one H200.", "HSE06+D3(BJ) states of a free atom in the DFT code (1 atoms): 329 s on 8 vCPUs (AMD EPYC 9755).", "HSE06+D3(BJ) single point of a clean slab, for its band edges, in the DFT code (48 atoms): 13 s on one H200.", "HSE06+D3(BJ) single points, with the search for lower states, in the DFT code (49 atoms): 99 s on one H100."]}